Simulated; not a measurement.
{"formula": "ZnSiAsP", "space_group": "I2_12_12_1", "property": "orbital make-up of the electronic states", "method": {"name": "r²SCAN, with Löwdin's projections of the states", "program": "our DFT code", "known_error": "In our tests on 61 crystals, our DFT code and VASP agreed within 0.05 eV on a centre and 1 point on a share nine times in ten, but another choice of orbitals often changes a share by 10 to 60% of itself, and typically moves a centre by 0.1 eV, or by 0.3 for an early metal's d and 0.7 for a metal's p."}, "notes": ["Our DFT code projects the states on free atoms' orbitals, made orthogonal by Löwdin's method, and our own script averages over energy, so counts and shares are approximate.", "A shell's centre is the mean energy of the middle 80% of its filled states, over all its element's atoms, and its marks are the means around their 10% and 90% points. Its count includes its share of the bonds, so a formally empty shell has one too.", "In our tests against measurement (in arXiv:1505.05245 and arXiv:2007.11150), r²SCAN put the d states of Zn and Cd 1.6 to 3.2 eV too high.", "Energies are from the valence-band top, and states are counted down to −17 eV. A shell may have gaps between its marks, so its centre is a mean and needn't be a level. Weight in a distant band can pull a mark far out, and the centre too.", "The shares of the highest filled and the lowest empty state are means over any states that are degenerate with them. Those within 0.3 eV can differ, since a flatter band nearby can outweigh that state.", "The rest of the states lies in shells that aren't named, such as most elements' outer s, or in no orbital, as between the atoms. Most metals' empty p shells aren't projected on, so their neighbours' counts and shares take in part of that weight.", "The remaining notes are on the crystal's structure and ground state.", "The gap in r²SCAN is typically 20 to 30% too narrow, by our tests."], "values": {"filled_shells": {"Zn 3d": {"electrons_per_atom": 10.0, "centre_eV": -6.88, "lower_mark_eV": -7.2, "upper_mark_eV": -6.4}, "Si 3p": {"electrons_per_atom": 2.4, "centre_eV": null, "lower_mark_eV": null, "upper_mark_eV": -2.0}, "As 4s": {"electrons_per_atom": 1.6, "centre_eV": -10.93, "lower_mark_eV": -12.9, "upper_mark_eV": -4.6}, "As 4p": {"electrons_per_atom": 4.0, "centre_eV": -2.96, "lower_mark_eV": -6.8, "upper_mark_eV": -0.7}, "P 3p": {"electrons_per_atom": 4.1, "centre_eV": -3.33, "lower_mark_eV": -7.1, "upper_mark_eV": -0.9}}, "shares_within_0.3_eV_of_the_valence_band_top_percent": {"As 4p": 46, "P 3p": 39, "Si 3p": 4, "Zn 3d": 3, "As 4s": 1, "the rest": 7}, "shares_within_0.3_eV_of_the_conduction_band_bottom_percent": {"Si 3p": 40, "As 4p": 9, "P 3p": 8, "As 4s": 7, "Zn 3d": 1, "the rest": 34}, "shares_of_the_highest_filled_state_percent": {"P 3p": 46, "As 4p": 42, "Zn 3d": 4, "Si 3p": 3, "the rest": 5}, "shares_of_the_lowest_empty_state_percent": {"Si 3p": 41, "P 3p": 12, "As 4s": 10, "As 4p": 5, "Zn 3d": 1, "the rest": 31}}, "structure": {"cell": {"a": 5.471, "b": 5.51, "c": 10.693}, "sites": [["Zn", "4c", 0, 0.25, 0.1175], ["Si", "4c", 0, 0.25, 0.6213], ["As", "4a", 0.2601, 0, 0.25], ["P", "4b", 0.25, 0.5197, 0]], "relaxed_in": "r²SCAN", "starting_structure": "a calculated one from the Materials Project"}, "ground_state": {"method": "r²SCAN", "program": "our DFT code", "energy_above_hull_meV_per_atom": 8, "magnetic_order": "none"}, "notes_on_the_results": {"notes": ["Part of Si 3p lies far down, among the s bands, which pull its lower mark down to −11.4 eV, and can pull its centre too, which comes out at −5.37 eV, so neither is given as a value."]}, "run_times": {"this_property": ["Our DFT code, r²SCAN single point with density of states (8 atoms, 5×5×5 k-mesh, 12×12×12 k-mesh for the density of states): 29 s on 16 vCPUs (Intel Xeon)."]}}